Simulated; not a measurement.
{"fragment": "CO", "formula": "CO", "covered_by": "O*, 9 in the cell, or 8.0 a nm²", "face": "Mo(110)", "about": "Part of a network of reactions for the thermal atomic layer deposition of Mo on itself. The slab was cut from the crystal at rev-vdW-DF2's lattice (a = 3.149 Å), and is 6.7 Å thick, with its lowest 50% of atoms held. In rev-vdW-DF2's tests of this slab with Cl, CO and an adatom, a finer k-mesh than the energies' moved an energy of adsorption by up to 0.03 eV (1.5%), a wider cell (where the site was the same) by 0.02 eV (0.8%), and more held layers by 0.02 eV (0.9%), where the percentages are of those energies' mean size. ", "method": "Plane-wave PAW DFT in our DFT code. rev-vdW-DF2 made the structures and vibrations, from starts that learned potentials proposed, and r²SCAN+rVV10, optB88-vdW and RPBE are single points on those structures. optB88-vdW is close kin to rev-vdW-DF2, so their agreement shows little. RPBE has no dispersion, so it binds large fragments too weakly, to the slab and to each other. A star marks what is adsorbed. Energies are electronic, with no zero-point energy unless they say so. PET-MAD ran with D3 dispersion. The slab is Mo64, with its lowest 32 atoms held, in a cell of 1.12 nm² by 22.5 Å, with a dipole correction. Its k-mesh is 2×2 shifted for structures and 3×3 for energies, which are extrapolated from a Gaussian smearing of 0.2 eV. Each energy had a search for lower electronic states. rev-vdW-DF2's also tested for a magnet, and the other methods have spin only where it found one. In a bond or a structure the slab's atoms are marked (s) and the layer's (l), and z is from the slab's highest atom under the layer alone. Atoms count as bonded within 1.22 times the sum of their covalent radii plus 0.1 Å, and hollows of different stacking aren't told apart. Wavenumbers are with the slab held still, so by the reduced mass the stretch of a bond to one of its atoms is too low, by up to about half where that atom is much the lighter. The layer is held still too, so the stretch of a heavy atom's bond to one of its light atoms can be several times too low. The layer's copies are spectators, and whatever the equation names is added to them. Every structure has that same count, which stay whole on the slab but are arranged anew, and its energy is taken against the layer alone, as its own search arranged it, which needn't be the lowest way. What is added can squeeze the spectators into the rest of a small cell, which can cost more than on a wide face at this coverage. Only a metal atom that is added, bare or in a complex, may bond to spectators, and not if one of its ligands is their like. Any other bond to one counts as another species, and so as another step. Whether such a layer would form, or last at a process's temperature, isn't tested here.", "the_layer_alone_in_rev-vdW-DF2": {"copies_by_their_bonds": {"O to 3 Mo": 9}}, "known_errors": ["Against 9 binding energies of H, O and small molecules on Ru, Rh and Ir, derived from measurements, the mean absolute error was 0.33 eV (29% of the mean size) in rev-vdW-DF2, 0.49 (43%) in r²SCAN+rVV10, 0.33 (29%) in optB88-vdW and 0.29 (25%) in RPBE. In rev-vdW-DF2, all of them were too strong. RPBE's error is mostly that of NH₃ and two alkanes, which it binds too weakly or not at all. In rev-vdW-DF2, 7 differences between them of over 0.2 eV (0.61 on average) were 25% off, and 100% had the right sign. So rev-vdW-DF2 missed our pass mark (0.2 eV and 25%, with differences under 50% off and 85% right in sign). Trends between faces are barely tested. No measured case had a halogen, a precursor or a large ligand, or was on Mo or a compound.", "That check is of clean faces. Among spectators only two values were checked, water's binding among O on Ru and CO's barrier to burning among O on Rh (with 0.44 of a layer, against the measured 0.5), and the mean absolute error was 0.18 eV (20% of the mean size) in rev-vdW-DF2, 0.33 (37%) in r²SCAN+rVV10, 0.18 (21%) in optB88-vdW and 0.27 (30%) in RPBE. These are too few for a pass.", "A lower arrangement may exist. A fragment that is no step's reactant has seldom had such a start.", "Of 161 random states and tops on covered faces, a search twice as long from another seed found one lower by over 0.1 eV for 29 (18%), by 1.12 eV at most, and only a higher one for 25. It found one for 1 of the 2 that had none.", "In 14 random cases with no spin in the narrower cells, VASP's r²SCAN+rVV10 gave the saddles' heights over their two ends within 0.008 eV of this program's on average (1.0% of their mean size), and 0.04 eV at worst."], "search": "The learned potential PET-MAD relaxed 72 starts, and then 32 changes to the lowest. Another learned potential relaxed the lowest again. DFT relaxed 5 of the proposed structures.", "reaction": "CO(g) → CO*", "its_energy_eV": {"covered": {"rev-vdW-DF2": -1.49, "r²SCAN+rVV10": -1.64, "optB88-vdW": -1.44, "RPBE": -0.99, "range": "0.65 eV, 47% of their mean size (0.20 eV without RPBE)", "signs": "agree"}, "clean": {"rev-vdW-DF2": -1.97, "r²SCAN+rVV10": -2.17, "optB88-vdW": -1.91, "RPBE": -1.45}}, "rise_from_the_clean_face_eV": {"rev-vdW-DF2": 0.48, "r²SCAN+rVV10": 0.52, "optB88-vdW": 0.46, "RPBE": 0.46, "range": "0.06 eV, 12% of their mean size (0.06 eV without RPBE)", "signs": "agree"}, "in_rev-vdW-DF2": {"bonded": "C to 3 Mo", "bonded_on_the_clean_face": "C to 2 Mo; O to 1 Mo", "bonds_to_the_slab_Å": {"C1–Mo(s)": [2.03, 2.6, 2.67]}, "own_bonds_Å": {"C1–O2": 1.17}, "bader_charge_e": -0.43, "bader_charges_e": {"C1": 0.63, "O2": -1.06}, "work_function_eV": {"the_layer_alone": 5.43, "with_it": 5.61}, "wavenumbers_cm-1": "78 99 345 389 418 1868", "to_the_nearest_spectators_Å": ["C1–O(l) 2.81", "C1–O(l) 3.16", "C1–O(l) 3.27"], "structure_Å": "C1 0.00 0.00 1.58; O2 -0.37 0.21 2.67; Mo(s) -1.77 -0.63 -0.21; Mo(s) 0.92 -0.56 -0.14; Mo(s) 0.19 1.99 -0.19; O(l) 2.30 -1.51 1.02; O(l) -1.18 2.88 1.03; O(l) -2.31 -2.22 0.97"}, "run_times": ["a search for a fragment's layers with the learned potential PET-MAD (89 atoms): 1,288 s on 16 vCPUs (AMD EPYC).", "anneals by molecular dynamics, and relaxations with a learned potential, and not DFT (73 atoms): 126 s on one shared H100.", "relaxations with a learned potential, and not DFT, 2 runs (73 to 75 atoms): 1 to 2 s each on one shared H100.", "rev-vdW-DF2 relaxation of a slab in our DFT code, 10 runs (73 to 75 atoms): 36 to 125 s each on 16 vCPUs (AMD EPYC, Intel Xeon).", "rev-vdW-DF2 single point on a slab in our DFT code, with a search for lower electronic states, 3 runs (73 to 75 atoms): 18 to 265 s each on 16 vCPUs (AMD EPYC).", "a search for a fragment's poses with the learned potential PET-MAD (66 atoms): 71 s on 16 vCPUs (AMD EPYC).", "a search for a fragment's poses among spectators with the learned potential PET-MAD (75 atoms): 207 s on 16 vCPUs (Intel Xeon).", "r²SCAN+rVV10 single point on a slab in our DFT code, with a search for lower electronic states, 2 runs (73 to 75 atoms): 95 to 140 s each on 16 vCPUs (AMD EPYC).", "optB88-vdW single point on a slab in our DFT code, with a search for lower electronic states, 2 runs (73 to 75 atoms): 36 to 123 s each on 16 vCPUs (AMD EPYC, Intel Xeon).", "RPBE single point on a slab in our DFT code, with a search for lower electronic states, 2 runs (73 to 75 atoms): 32 to 55 s each on 16 vCPUs (AMD EPYC).", "rev-vdW-DF2 force constants of an adsorbate by finite differences in our DFT code (75 atoms): 206 s on 16 vCPUs (AMD EPYC)."]}